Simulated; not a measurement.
{"title": "GeH₃C₄H₉(g) → GeH₂C₄H₉* + H*, at facing atoms of two dimer rows (bare Si and bare Si) on Si(001)-2×1", "sort": "dissociative adsorption", "process": "epitaxy on Si from the vapour, or its doping, pretreatment or contamination", "equation": "GeH₃C₄H₉(g) → GeH₂C₄H₉* + H*", "surface": "Si(001)-2×1: rows of dimers, eight to a cell. It is clean. The site is facing atoms of two dimer rows (Si and Si), which are bare. In the equation, * marks a group on the surface.", "molecules": ["isobutylgermane"], "series": [{"series": "dissociative adsorption, as the reaction changes (crystal: Si; face: (001)-2×1; cover of the other sites: none; at facing atoms of two dimer rows (bare Si and bare Si))", "what_changes": "the reaction", "here": "GeH₃C₄H₉(g) → GeH₂C₄H₉* + H*"}, {"series": "dissociative adsorption, as the site changes (reaction: GeH₃C₄H₉(g) → GeH₂C₄H₉* + H*; crystal: Si; face: (001)-2×1; cover of the other sites: none)", "what_changes": "the site", "here": "at facing atoms of two dimer rows (bare Si and bare Si)"}], "method": {"slab": "The slab has 7 atomic layers, and was built at the bulk's r²SCAN+rVV10 lattice constants. Its lowest two layers are held, as is the underside's ending of H. The top's reconstruction and cover were chosen, and weren't tested against others. For this record DFT relaxed all but the 64 held atoms of the slab's 144 (Si₁₁₂H₃₂), in a periodic cell of 15.37 by 15.37 Å at 90° (2.36 nm²) that is 30 Å high.", "dft": "Plane-wave PAW DFT in our DFT code, with a cutoff of 510 eV (around which the plane waves fade out), the single k-point (0.25, 0.25), Gaussian smearing of 0.02 eV and a dipole correction. Each gas is one molecule in a box, at the same cutoff. Structures were converged on r²SCAN+rVV10's own forces, to 0.03 eV/Å unless a doubt says otherwise, by our optimiser, in which a learned potential only chooses the next point. Each energy is then a single point with a search for lower electronic states, magnetic ones included. The values in HSE06-D3(BJ), rev-vdW-DF2 and RPBE are such single points on r²SCAN+rVV10's structures, and not those methods' own minima or saddles. RPBE has no dispersion term, so can put a state that dispersion binds, as it does a large adsorbed molecule, far too high.", "search": "Paths were searched with the potential PET-MAD (PET-MAD-S 1.6, learned from r²SCAN without spin), with D3(BJ) added. From 2 choices of reacting atoms it relaxed 112 poses with the bonds half made, tried to climb from 16 of them to saddles, and drove the bonds from 10 other starts, and found 9 paths, repeats included. One of the lowest paths was then tried in DFT. A lower path, or another reaction altogether, may exist. Any barrier between the gas and the path's start wasn't searched for in DFT.", "warnings": "The optimiser's points go through the program's interface for dynamics, which can warn of a trajectory's energy whenever the search jumps to an unrelated structure. A real change of electronic state at a given structure shows against its single point, and is then listed as a doubt."}, "known_errors": ["This sort of step missed our check against measurements. Against 3 measured activation energies of hydrides' and HCl's sticking on Si(001) and Ge(001), with zero-point terms added and the lowest of our mechanisms for each, r²SCAN+rVV10 was off by 0.33 eV on average (98% of their mean size), and too low in each. On the same structures the error was 0.26 eV (77%) in HSE06-D3(BJ), 0.21 eV (62%) in rev-vdW-DF2, 0.19 eV (57%) in RPBE. An apparent activation energy of sticking is only a rough measure of the saddle's energy from the gas.", "In 94 random steps of this kind, a second search with two to four times the tries found a path more than 0.1 eV lower, or one with no barrier, in 6, where barriers averaged 1.0 eV. Six slower ones hadn't ended, and neither search can find a mechanism that wasn't among its routes.", "On our structures, mostly of non-metals, VASP's single points repeated 133 of r²SCAN+rVV10's barriers to 0.008 eV on average (1% of their mean size), and 159 reaction energies to 0.012 eV (1%). A finer k-mesh moved such values by under 0.01 eV on average (under 1%), and by 0.17 eV at most.", "Energies are electronic ones, extrapolated to no smearing, with no zero-point, thermal or entropy terms and no spin–orbit coupling. They hold for this slab and coverage, and the slab's size wasn't varied for this case."], "doubts": ["Some of these results are doubtful; see the notes after them."], "reacting_bonds": {"site_and_mechanism": "GeH₂C₄H₉ goes to a surface Si atom and H to the other", "bonds_to_form": ["Ge145–Si11", "H159–Si10"], "bonds_to_break": ["Ge145–H159"]}, "outcome": "No barrier was found along this path. DFT followed it downhill to the reacted state. It starts 0.26 eV below the reactants apart, with the gas's nearest atom 2.8 Å from one of the surface's. That took a rough scan of the bonds' lengths out of a shallow minimum, which rose by no more than 0.04 eV. The gas can also stay whole, as the adsorbed complex, and the barrier from that is unknown.", "values": [{"quantity": "barrier from the path's start to its end", "definition": "No saddle was found, in r²SCAN+rVV10. The other methods didn't test that.", "eV": {"r²SCAN+rVV10": 0.0}}, {"quantity": "adsorption energy", "definition": "The energy of the adsorbed complex less that of the reactants apart. It's negative where the gas binds, before it reacts. Only places near the reacting sites were searched.", "eV": {"r²SCAN+rVV10": -0.86, "HSE06-D3(BJ)": -1.02, "rev-vdW-DF2": -0.8, "RPBE": 0.04}, "agreement": "The slab's 3 methods with dispersion agree on the sign, and span 0.22 eV, or 26% of r²SCAN+rVV10's value. RPBE, without dispersion, has the opposite sign to r²SCAN+rVV10."}, {"quantity": "reaction energy", "definition": "The energy of the path's end less that of the reactants apart. It's negative where the step releases energy. The product is the minimum in which this path ends, and may not be the lowest.", "eV": {"r²SCAN+rVV10": -2.26, "HSE06-D3(BJ)": -2.31, "rev-vdW-DF2": -2.07, "RPBE": -1.21}, "agreement": "The slab's 3 methods with dispersion agree on the sign, and span 0.24 eV, or 11% of r²SCAN+rVV10's value. RPBE, without dispersion, has the same sign as r²SCAN+rVV10."}, {"quantity": "reaction energy to the lowest product found", "definition": "The same equation's energy, to the lowest product of a separate search over sites and conformers, which a learned potential proposed and DFT relaxed. No path to that product was calculated. This case's series take this value. Its route or site, before it relaxed: GeH₂C₄H₉ goes to a surface Si atom and H to the other. In it Si10 is bonded to H159, Si26, Si22 and Si9; Si11 is bonded to Si23, Si27, Ge145 and Si12; Ge145 is bonded to H160, H161, C146 and Si11; H159 is bonded to Si10.", "eV": {"r²SCAN+rVV10": -2.52, "HSE06-D3(BJ)": -2.59, "rev-vdW-DF2": -2.09, "RPBE": -1.2}, "agreement": "The slab's 3 methods with dispersion agree on the sign, and span 0.50 eV, or 20% of r²SCAN+rVV10's value. RPBE, without dispersion, has the same sign as r²SCAN+rVV10."}], "notes": ["HSE06-D3(BJ)'s values are less sure, since the program warned of the surface before the step, the path's end and the adsorbed complex (dispersion reference change)."], "states": {"about": "All of these are r²SCAN+rVV10's, unless a key names another method. An atom's number is its place in the cell, and a bonded neighbour is any atom within about 1.3 times the sum of the covalent radii, which at a saddle can be a mere contact. Energies count from the surface before the step, with any arriving gas far away. Stiff vibrations are the harmonic ones above 1300 cm⁻¹, of the atoms around the reacting bonds alone. Bader's charges are left out where their basins were doubtful, and on a slab with covalent bonds between like atoms, where their signs can mislead. Löwdin's are on another scale, and are too positive by the electrons that their orbitals miss, as their mean shows. A slab's gap and edges are those of the whole thin slab at its k-points, surface states and underside included, so they aren't the material's own. Those points omit Γ, so they can overstate even the slab's gap, and serve only to compare states. Where a molecule has no bound empty level, its LUMO is a state of its box. The dipole is the whole cell's, and is positive where its positive end is on top.", "in_order": [{"state": "the surface before the step", "is": "a minimum", "bonded_neighbours_Å": {"Si10": "Si22 2.33, Si26 2.33, Si9 2.34", "Si11": "Si12 2.34, Si23 2.39, Si27 2.39"}, "loewdin_charges_e": {"Si10": 0.24, "Si11": -0.12, "mean of all atoms": 0.04}, "gap_eV": {"r²SCAN+rVV10": 0.58, "HSE06-D3(BJ)": 0.96}, "band_edges_from_the_vacuum_eV": {"r²SCAN+rVV10": {"highest_filled": -5.34, "lowest_empty": -4.76}, "HSE06-D3(BJ)": {"highest_filled": -5.51, "lowest_empty": -4.55}}, "dipole_e_Å": -0.33}, {"state": "the arriving gas", "is": "a molecule of GeC₄H₁₂", "lengths_Å": {"Ge145–H159": 1.53}, "stiff_vibrations_per_cm": [1446, 2127, 2136, 2138, 3015, 3064], "bonded_neighbours_Å": {"Ge145": "H161 1.53, H159 1.53, H160 1.53, C146 1.96", "H159": "Ge145 1.53"}, "loewdin_charges_e": {"Ge145": 0.52, "H159": -0.05, "mean of all atoms": 0.03}, "homo_lumo_gap_eV": {"r²SCAN+rVV10": 7.05, "HSE06-D3(BJ)": 7.29}}, {"state": "the adsorbed complex", "is": "a minimum off the path, the lowest that was found with the gas whole, which may lie at another site", "energy_eV": -0.86, "lengths_Å": {"Ge145–H159": 1.63, "H159–Si10": 1.73, "Ge145–Si10": 3.19}, "stiff_vibrations_per_cm": [1422, 1743, 2148, 2181, 3015, 3066], "bonded_neighbours_Å": {"Si10": "H159 1.73, Si22 2.35, Si26 2.36, Si9 2.41", "Ge145": "H160 1.52, H161 1.52, H159 1.63, C146 1.94", "H159": "Ge145 1.63, Si10 1.73"}, "loewdin_charges_e": {"Si10": 0.24, "Ge145": 0.66, "H159": -0.08, "mean of all atoms": 0.04}, "gap_eV": {"r²SCAN+rVV10": 0.61, "HSE06-D3(BJ)": 0.99}, "dipole_e_Å": 0.27}, {"state": "the path's start", "is": "no minimum, but the point from which DFT's free relaxation began, as the potential's search placed it", "energy_eV": -0.26, "lengths_Å": {"Ge145–Si11": 4.19, "H159–Si10": 2.78, "Ge145–H159": 1.55}}, {"state": "the path's end", "is": "a minimum", "energy_eV": -2.26, "lengths_Å": {"Ge145–Si11": 2.39, "H159–Si10": 1.5, "Ge145–H159": 4.6}, "stiff_vibrations_per_cm": [1434, 2113, 2129, 2135, 3010, 3066], "bonded_neighbours_Å": {"Si10": "H159 1.50, Si26 2.37, Si22 2.37, Si9 2.45", "Si11": "Si27 2.36, Si23 2.36, Si12 2.38, Ge145 2.39", "Ge145": "H161 1.53, H160 1.53, C146 1.97, Si11 2.39", "H159": "Si10 1.50"}, "loewdin_charges_e": {"Si10": 0.15, "Si11": 0.04, "Ge145": 0.42, "H159": -0.06, "mean of all atoms": 0.04}, "gap_eV": {"r²SCAN+rVV10": 0.26, "HSE06-D3(BJ)": 0.59}, "dipole_e_Å": 0.2}]}, "structures": {"about": "Positions in Å of the reacting groups and the atoms that hold them, with the vacuum along +z. The slab is periodic in its plane, so two bonded atoms may be printed a cell apart. The minima and saddles are r²SCAN+rVV10's.", "the path's start": "Si9 0.64 7.69 15.29; Si10 2.89 7.69 14.59; Si11 8.31 7.68 15.27; Si12 10.54 7.69 14.54; Si22 3.74 5.66 13.81; Si23 7.80 5.87 13.81; Si26 3.74 9.71 13.81; Si27 7.80 9.50 13.81; Ge145 5.29 7.88 18.16; C146 4.04 8.10 19.66; C147 4.26 7.06 20.77; C148 5.56 7.31 21.53; H149 5.74 6.53 22.27; H150 6.43 7.33 20.86; H151 5.53 8.26 22.06; C152 3.08 7.07 21.74; H153 2.99 8.06 22.22; H154 2.14 6.86 21.23; H155 3.21 6.33 22.53; H156 4.31 6.07 20.31; H157 4.15 9.11 20.07; H158 3.03 8.02 19.26; H159 4.52 7.60 16.85; H160 6.16 9.11 17.91; H161 6.19 6.68 18.46", "the path's end": "Si9 0.63 7.69 15.33; Si10 3.07 7.69 15.02; Si11 8.42 7.68 14.97; Si12 10.76 7.69 14.57; Si22 3.69 5.74 13.83; Si23 7.75 5.79 13.73; Si26 3.69 9.64 13.83; Si27 7.75 9.59 13.75; Ge145 8.22 7.59 17.34; C146 9.90 6.82 18.02; C147 11.19 7.50 17.59; C148 11.32 8.92 18.09; H149 12.24 9.39 17.72; H150 10.48 9.55 17.79; H151 11.37 8.92 19.18; C152 12.43 6.67 17.88; H153 12.57 6.59 18.96; H154 12.33 5.65 17.48; H155 13.33 7.13 17.46; H156 11.16 7.57 16.44; H157 9.85 6.84 19.12; H158 9.91 5.76 17.72; H159 3.73 7.69 16.36; H160 7.98 9.00 17.90; H161 7.06 6.69 17.76"}, "notes_on_the_results": {"doubts": ["A further relaxation, which began with an unpaired electron on each lone dangling bond, lowered the lowest product by 0.29 eV in r²SCAN+rVV10, and the values use that form. The way to it wasn't calculated, and any other state with two such bonds may be too high by about as much.", "The program warned of the lowest product in HSE06-D3(BJ) (dispersion reference change)."]}, "run_times": ["relaxations with the learned potential PET-MAD and D3(BJ) (144 atoms): 34 s on 8 vCPUs (AMD EPYC).", "r²SCAN+rVV10 relaxation in our DFT code, with the learned potential PET-MAD choosing the steps, 13 runs (144 to 163 atoms): 44 to 924 s each on 16 vCPUs (AMD EPYC, Intel Xeon).", "r²SCAN+rVV10 single point in our DFT code, with a search for lower electronic states, 14 runs (144 to 161 atoms): 110 to 730 s each on 16 vCPUs (AMD EPYC, AMD EPYC 9755, Intel Xeon, Intel Xeon 6975P-C).", "search for the step's paths with the learned potential PET-MAD and D3(BJ) (161 atoms): 1,585 s on 16 vCPUs (Intel Xeon).", "r²SCAN+rVV10 relaxation of a molecule in our DFT code, with the learned potential PET-MAD choosing the steps (17 atoms): 28 s on 8 vCPUs (AMD EPYC).", "r²SCAN+rVV10 single point of a molecule in our DFT code, with a search for lower electronic states (17 atoms): 31 s on 8 vCPUs (AMD EPYC).", "r²SCAN+rVV10 search for saddles and their ends in our DFT code, with the learned potential PET-MAD choosing the steps (161 atoms): 2,772 s on 16 vCPUs (Intel Xeon).", "search for the lowest product with the learned potential PET-MAD and D3(BJ) (161 atoms): 589 s on 16 vCPUs (Intel Xeon).", "rev-vdW-DF2 single point in our DFT code, with a search for lower electronic states, 2 runs (144 to 161 atoms): 103 to 336 s each on 16 vCPUs (AMD EPYC, Intel Xeon 6975P-C).", "RPBE single point in our DFT code, with a search for lower electronic states, 2 runs (144 to 161 atoms): 67 to 297 s each on 16 vCPUs (AMD EPYC, Intel Xeon Platinum 8488C).", "HSE06-D3(BJ) single point in our DFT code, with a search for lower electronic states, 2 runs (144 to 161 atoms): 25 to 29 s each on one H100.", "rev-vdW-DF2 single point of a molecule in our DFT code, with a search for lower electronic states (17 atoms): 20 s on 8 vCPUs (AMD EPYC).", "RPBE single point of a molecule in our DFT code, with a search for lower electronic states (17 atoms): 12 s on 8 vCPUs (AMD EPYC).", "HSE06-D3(BJ) single point of a molecule in our DFT code, with a search for lower electronic states (17 atoms): 27 s on 8 vCPUs (AMD EPYC).", "rev-vdW-DF2 single points on 2 structures in our DFT code, with a search for lower electronic states (161 atoms): 395 s on 16 vCPUs (Intel Xeon).", "RPBE single points on 2 structures in our DFT code, with a search for lower electronic states (161 atoms): 177 s on 16 vCPUs (AMD EPYC).", "HSE06-D3(BJ) single points on 2 structures in our DFT code, with a search for lower electronic states (161 atoms): 55 s on one H100.", "r²SCAN+rVV10 force constants by finite differences in our DFT code, 3 runs (144 to 161 atoms): 1,066 to 3,478 s each on 16 vCPUs (AMD EPYC, Intel Xeon).", "r²SCAN+rVV10 force constants by finite differences in our DFT code (17 atoms): 189 s on 8 vCPUs (AMD EPYC)."]}